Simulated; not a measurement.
{"formula": "SrGaSbO5", "space_group": "C2/c", "property": "Seebeck coefficient against doping and temperature", "of": {"carriers": "holes"}, "method": {"name": "Boltzmann equation at a constant relaxation time, on r²SCAN's bands with spin–orbit coupling", "program": "The DFT code and BoltzTraP2 26.3.1", "known_error": "In our only tests with gaps over 1 eV in r²SCAN, on three oxides and TiCoSb, whose gaps reach 2.2 eV, it fell short of all 14 measured coefficients, typically by a third."}, "notes": ["BoltzTraP2 interpolated the bands from 220 k-points that symmetry leaves distinct, and misses further points near the edges by about 1 meV.", "Each mass is that of one parabolic band with as many holes and the same conductivity or Seebeck coefficient.", "The values without an axis are for grains of all orientations side by side. In so low a symmetry the axes are the conductivity's principal ones, which are found anew at each doping and temperature.", "While one sign of carrier conducts, the coefficient depends on how the relaxation time changes with energy, and not on its length. The second set of values has scattering in proportion to the density of states, which in doped crystals missed measurements by more, nearly always falling short, and sometimes had the wrong sign.", "Doping only moves the Fermi level in the static crystal's bands, which is crude at 10²¹ per cm³. Phonon drag and polarons are left out, and whether the crystal can be so doped or so heated isn't calculated.", "The remaining notes are on the crystal's structure and ground state.", "The gap in r²SCAN is typically 20 to 30% too narrow, by our tests."], "caution": "Some of these results are doubtful; see the notes after them.", "values": {"net_doping_per_cm3": [1e+18, 1e+19, 1e+20, 1e+21], "seebeck_coefficient_microvolt_per_K": {"300 K": [713, 515, 318, 131], "600 K": [771, 573, 374, 176], "900 K": [799, 600, 402, 202]}, "seebeck_coefficient_with_scattering_by_density_of_states_microvolt_per_K": {"300 K": [672, 474, 279, 109], "600 K": [749, 551, 353, 160], "900 K": [782, 584, 385, 187]}, "seebeck_coefficient_by_axis_microvolt_per_K": {"best conducting": {"300 K": [712, 513, 317, 135], "600 K": [774, 575, 377, 178], "900 K": [799, 601, 402, 202]}, "second": {"300 K": [736, 538, 339, 138], "600 K": [782, 584, 385, 186], "900 K": [809, 610, 412, 212]}, "third": {"300 K": [689, 491, 293, 104], "600 K": [743, 545, 346, 147], "900 K": [778, 579, 381, 183]}}, "conductivity_over_relaxation_time_1e18_per_ohm_m_s": {"300 K": [0.0082, 0.082, 0.82, 7.6], "600 K": [0.0068, 0.068, 0.67, 6.2], "900 K": [0.0055, 0.055, 0.54, 5.1]}, "conductivity_over_relaxation_time_by_axis_1e18_per_ohm_m_s": {"best conducting": {"300 K": [0.014, 0.14, 1.4, 13], "600 K": [0.012, 0.12, 1.2, 11], "900 K": [0.0095, 0.095, 0.95, 8.9]}, "second": {"300 K": [0.0058, 0.059, 0.59, 5.9], "600 K": [0.0054, 0.054, 0.54, 5.2], "900 K": [0.0046, 0.046, 0.46, 4.3]}, "third": {"300 K": [0.0047, 0.047, 0.46, 3.7], "600 K": [0.0031, 0.031, 0.31, 2.6], "900 K": [0.0022, 0.022, 0.22, 1.9]}}, "fermi_level_below_the_valence_band_top_eV": {"300 K": [-0.15, -0.09, -0.03, 0.05], "600 K": [-0.36, -0.24, -0.12, 0.01], "900 K": [-0.58, -0.41, -0.23, -0.03]}, "conductivity_mass_in_electron_masses": {"300 K": [3.4, 3.4, 3.5, 3.7], "600 K": [4.2, 4.2, 4.2, 4.5], "900 K": [5.2, 5.2, 5.2, 5.6]}, "seebeck_mass_in_electron_masses": {"300 K": [5.5, 5.5, 5.5, 5.1], "600 K": [4.3, 4.3, 4.3, 3.9], "900 K": [3.5, 3.5, 3.5, 3.3]}, "highest_power_factor_over_relaxation_time_1e10_W_per_m_K2_s": {"300 K": 14, "600 K": 19, "900 K": 21}, "doping_at_that_power_factor_per_cm3": {"300 K": 6e+20, "600 K": 9e+20, "900 K": 1e+21}, "seebeck_coefficient_at_that_power_factor_microvolt_per_K": {"300 K": 166, "600 K": 186, "900 K": 202}, "gap_of_these_bands_eV": 3.06}, "structure": {"cell": {"a": 6.868, "b": 9.275, "c": 7.376, "beta": 113.97}, "sites": [["Sr", "4e", 0, 0.3346, 0.25], ["Ga", "4e", 0, 0.6893, 0.25], ["Sb", "4a", 0, 0, 0], ["O", "4e", 0, 0.0699, 0.25], ["O", "8f", 0.0993, 0.1987, 0.5994], ["O", "8f", 0.1979, 0.4389, 0.9188]], "relaxed_in": "r²SCAN", "starting_structure": "a calculated one from the Alexandria database"}, "ground_state": {"method": "r²SCAN", "program": "dft", "energy_above_hull_meV_per_atom": 0, "magnetic_order": "none"}, "notes_on_the_results": {"notes": ["The bands have a gap of 3.06 eV, against a gap of 3.05 eV without spin–orbit coupling.", "Within 0.3 eV of their top, the valence bands have maxima at Γ (one valley) and at the zone-boundary point k = (0.5, 0.5, −0.5) (one valley, 0.26 eV lower). Here k is in the reciprocal axes of the conventional cell. Valleys with a barrier of under 15 meV between them count as one.", "The highest power factor is sought among the dopings of 10¹⁷ to 10²¹ per cm³ that give the coefficient the carriers' own sign, and leave the Fermi level within 0.5 eV of the gap. At 900 K it is still rising at one of those limits."]}, "run_times": {"this_property": ["r²SCAN+SOC single point with band energies, 3 runs (16 atoms, 45 k-points): from 17 s (bands at 41 k-points) to 42 s (bands at 153 k-points) on 16 vCPUs (Intel Xeon), summing to 92 s.", "BoltzTraP2, band interpolation and Boltzmann transport (16 atoms, 13 bands, 220 irreducible k-points): 6 s on 4 vCPUs (AMD EPYC).", "BoltzTraP2, band interpolation and search for valleys (16 atoms, 13 bands, 220 irreducible k-points): 2 s on 4 vCPUs (AMD EPYC).", "Together these used 25 vCPU-minutes."]}}